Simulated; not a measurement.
{"step": "CCCC* → 2 C2*", "face": "CoSi(100)", "about": "Part of a survey of atoms and small clusters of C, B, Si and P, some with N or O, which a precursor or co-reactant might leave in the thermal atomic layer deposition of CoSi on itself. The slab was cut from the crystal at rev-vdW-DF2's lattice (a = 4.419 Å), and is 7.5 Å thick, with its lowest 50% of atoms held and Co and Si outermost. In rev-vdW-DF2 it had the lowest surface energy, by only 1 to 3%, of 29 endings of 6 low-index faces that aren't polar, each in its smallest cell, at chemical potentials midway between those of the film's equilibria with its two neighbouring solids. In rev-vdW-DF2's tests of this slab with Cl, CO and an adatom, a finer k-mesh than the energies' moved an energy of adsorption by up to 0.008 eV (0.5%), a wider cell (where the site was the same) by 0.005 eV (0.3%), and more held layers by 0.01 eV (0.7%), where the percentages are of those energies' mean size. The clean slab has no moment in rev-vdW-DF2, but r²SCAN+rVV10 has a magnetic state that is 20 meV an atom lower, which isn't used.", "method": "Plane-wave PAW DFT in our DFT code. rev-vdW-DF2 made the structures and vibrations, from starts that learned potentials proposed, and r²SCAN+rVV10, optB88-vdW and RPBE are single points on those structures. optB88-vdW is close kin to rev-vdW-DF2, so their agreement shows little, and RPBE has no dispersion, so it binds large fragments too weakly. A star marks what is adsorbed. Each fragment is alone in its cell on a clean face, where a film that grows is crowded and rough. Energies are electronic, with no zero-point energy unless they say so. The slab is Co48Si48, with its lowest 48 atoms held, in a cell of 1.17 nm² by 22.5 Å, with a dipole correction. Its k-mesh is 2×2 shifted for structures and 3×3 for energies, which are extrapolated from a Gaussian smearing of 0.2 eV. Each energy had a search for lower electronic states. rev-vdW-DF2's also tested for a magnet, and the other methods have spin only where it found one. Wavenumbers are with the slab held still, so by the reduced mass the stretch of a bond to one of its atoms is too low, by up to about half where that atom is much the lighter. Reactants and products are each at their lowest found, and apart, from runs that aren't among those timed here. Atoms count as bonded within 1.22 times the sum of their covalent radii plus 0.1 Å, and hollows of different stacking aren't told apart.", "search": "The learned potential PET-MAD began 18 scans and 40 guesses with the bonds half made, and refined the lowest, which it also tried at 24 other places. Another learned potential climbed from 32 copies of the lowest tops. DFT tried 1 of the lowest paths, and a lower one may exist. Moves between sites and conformers are taken to be faster than the step. One calculator jumped between all these structures, which is the likely cause of any warning on its trajectory's energy.", "known_errors": ["Against 15 barriers of small molecules on Ru, Rh, Ir and NiAl, derived from measurements (three are those of functionals that match molecular beams, one of them RPBE), the mean absolute error was 0.41 eV (46% of the mean size) in rev-vdW-DF2, 0.50 (55%) in r²SCAN+rVV10, 0.35 (39%) in optB88-vdW and 0.16 (18%) in RPBE. On average rev-vdW-DF2 put the 7 from the gas 0.56 eV (77%) too low, the 5 splittings on the surface 0.29 eV (31%) too low and the 3 recombinations 0.28 eV (22%) too high. In rev-vdW-DF2, 29 differences between them of over 0.2 eV (0.87 on average) were 58% off, and 86% had the right sign. So rev-vdW-DF2 missed our pass mark (0.2 eV and 25%, with differences under 50% off and 85% right in sign). RPBE met it. Trends between faces are barely tested. No measured case had a halogen, a precursor or a large ligand, or was on Mo or a silicide.", "No measured case had B, Si, P, a bare cluster or a C–C scission, and the error in an energy of formation grows with each atom.", "A random 162 steps were searched again on PET-MAD alone, about three times as hard and from another seed. In rev-vdW-DF2 its top was over 0.1 eV lower (about 14% of a typical barrier) in 24, and that much higher in 11. Only 10 of the lower ones were converged saddles that lead to the products, and those were at most 0.5 eV lower.", "As a test of the program alone, VASP made r²SCAN+rVV10 single points on the same structures for 1099 steps of smaller fragments without spin. Its barriers differed from our DFT code's by a mean 0.004 eV (0.6% of their mean size), and by at most 0.03."], "outcome": "The top is a saddle that was converged on DFT's forces, with a negative curvature along its mode. DFT relaxations from its two sides gave the structures before and after it. Those could stop at 0.05 eV/Å, so either may be a shelf and no true minimum.", "top_above_the_reactants_eV": {"rev-vdW-DF2": 0.97, "r²SCAN+rVV10": 0.76, "optB88-vdW": 1.14, "RPBE": 1.32, "range": "0.56 eV, 53% of their mean size (0.38 eV without RPBE)"}, "reaction_energy_eV": {"rev-vdW-DF2": -0.18, "r²SCAN+rVV10": -0.54, "optB88-vdW": 0.01, "RPBE": -0.04, "range": "0.55 eV, 286% of their mean size (0.55 eV without RPBE)", "signs": "too near zero to tell"}, "rates": {"about": "By transition-state theory, at kT/h over the highest in free energy of the top and the two sides, with no tunnelling, diffusion or count of equivalent paths. Where two fragments meet, a constant is per site, and is to be multiplied by both coverages. The adsorbate's atoms vibrate harmonically on a rigid slab, with imaginary modes and those under 50 cm⁻¹ raised to that, which understates the entropy of what is loosely bound.", "°C": [200, 300, 400], "forward": {"rev-vdW-DF2_zero_point_change_to_the_top_eV": -0.04, "rev-vdW-DF2_prefactor_over_the_top_at_300_°C_per_s": "1.4e+12", "log10_rate_constant_per_s": {"rev-vdW-DF2": [2.3, 4.0, 5.2], "r²SCAN+rVV10": [4.4, 5.8, 6.7], "optB88-vdW": [0.4, 2.5, 3.9], "RPBE": [-1.5, 0.8, 2.5], "range": [5.9, 5.0, 4.2], "range_without_RPBE": [4.0, 3.3, 2.8]}}, "backward": {"rev-vdW-DF2_zero_point_change_to_the_top_eV": -0.02, "rev-vdW-DF2_prefactor_over_the_top_at_300_°C_per_s": "5.5e+12", "log10_rate_constant_per_s": {"rev-vdW-DF2": [0.7, 2.8, 4.3], "r²SCAN+rVV10": [-1.0, 1.5, 3.1], "optB88-vdW": [0.9, 3.0, 4.5], "RPBE": [-1.6, 0.9, 2.7], "range": [2.5, 2.1, 1.8], "range_without_RPBE": [1.9, 1.5, 1.4]}}}, "in_rev-vdW-DF2": {"apart": {"CCCC*": "C to 1 Co and 1 Si (×2); C to 1 Co", "C2*": "C to 2 Co and 1 Si (×2)"}, "along_the_path": {"before": {"eV_against_the_top_on_the_structures_mesh": -0.62, "parting_C2–C3_Å": 1.5, "bonded": "C to 2 Co and 1 Si (×2); C to 2 Co; C to 2 Co and 2 Si"}, "top": {"eV_against_the_top_on_the_structures_mesh": 0.0, "parting_C2–C3_Å": 2.1, "bonded": "C to 2 Co and 1 Si (×3); C to 2 Co and 2 Si"}, "after": {"eV_against_the_top_on_the_structures_mesh": -0.34, "parting_C2–C3_Å": 2.83, "bonded": "C to 2 Co and 1 Si (×3); C to 2 Co and 2 Si"}}, "at_the_top": {"bonds_to_the_slab_Å": {"C1–Si(s)": [1.85], "C1–Co(s)": [1.93, 2.22], "C2–Si(s)": [1.89], "C2–Co(s)": [2.1, 2.19], "C3–Co(s)": [1.87, 2.09], "C3–Si(s)": [2.18], "C4–Si(s)": [1.85, 2.01], "C4–Co(s)": [2.06, 2.24]}, "own_bonds_Å": {"C1–C2": 1.33, "C3–C4": 1.39}, "bader_charge_e": -3.44, "bader_charges_e": {"C1": -0.94, "C2": -0.81, "C3": -0.37, "C4": -1.32}, "work_function_eV": {"clean": 4.79, "with_it": 4.98}, "d_band_centre_of_the_bonded_atoms_when_clean_eV": -1.12, "largest_move_of_a_slab_atom_Å": 0.4, "wavenumbers_cm-1": "411i 260 339 411 417 443 479 536 554 573 1218 1469", "structure_Å": "C1 0.00 0.00 0.90; C2 0.02 -1.32 1.09; C3 1.99 -2.02 0.91; C4 2.80 -0.91 0.68; Co(s) 1.06 -1.09 -0.72; Si(s) 0.04 1.30 -0.41; Co(s) -1.60 -0.44 -0.09; Si(s) -0.51 -2.81 0.05; Si(s) 3.27 -2.12 -0.85; Co(s) 1.72 -3.59 -0.07; Si(s) 2.65 0.87 0.19; Co(s) 4.71 -0.54 0.00"}}, "run_times": ["a search for a fragment's poses with the learned potential PET-MAD (100 atoms): 419 s on 16 vCPUs (AMD EPYC).", "a search for a step's saddles with the learned potential PET-MAD (100 atoms): 378 s on 16 vCPUs (AMD EPYC).", "rev-vdW-DF2 search for a saddle and its ends in our DFT code, with the learned potential PET-MAD choosing the steps (100 atoms): 358 s on 16 vCPUs (AMD EPYC).", "rev-vdW-DF2 relaxation of a slab in our DFT code (96 atoms): 26 s on 16 vCPUs (AMD EPYC).", "rev-vdW-DF2 single point on a slab in our DFT code, with a search for lower electronic states, 3 runs (96 to 100 atoms): 20 to 881 s each on 16 vCPUs (AMD EPYC, Intel Xeon).", "r²SCAN+rVV10 single point on a slab in our DFT code, with a search for lower electronic states, 2 runs (96 to 100 atoms): 140 to 467 s each on 16 vCPUs (AMD EPYC, Intel Xeon).", "optB88-vdW single point on a slab in our DFT code, with a search for lower electronic states, 2 runs (96 to 100 atoms): 38 to 61 s each on 16 vCPUs (AMD EPYC).", "RPBE single point on a slab in our DFT code, with a search for lower electronic states, 2 runs (96 to 100 atoms): 33 to 126 s each on 16 vCPUs (AMD EPYC, Intel Xeon).", "searches for saddles and their ends with a learned potential, and not DFT (100 atoms): 15 s on one shared H100.", "rev-vdW-DF2 force constants of an adsorbate by finite differences in our DFT code (100 atoms): 666 s on 16 vCPUs (Intel Xeon)."]}